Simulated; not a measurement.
{"material": "amorphous Si₈₂Zr₁₈ oxynitride with 67% N", "nominal_atomic_percent": {"N": 40.18, "O": 19.79, "Si": 32.82, "Zr": 7.21}, "how_its_cells_were_made": "The learned potential PET-MAD-S 1.6 cooled 6 melts of about 100 atoms (starting temperature 3600 to 4100 K) at 80 to 90 K/ps, with its pressure corrected to DFT's, to 45% of their starting temperature, and then to 300 K in a few ps. VASP, in r²SCAN+rVV10 without spin, then relaxed each glass's atoms and volume at 0 K. Springs kept the hot anions from pairing. So fast a quench leaves more disorder than a real glass has, and the composition may really crystallise or unmix.", "cell": "Number 1 of 6. One cell's values scatter about the glass's.", "atoms_in_the_cell": {"N": 40, "O": 20, "Si": 33, "Zr": 7}, "structure": {"method": "A learned potential's quench, last relaxed in r²SCAN+rVV10 by our DFT code.", "cubic_cell_side_angstrom": 10.519, "positions_angstrom": {"N": [[1.11, 2.0, 5.34], [3.19, 9.11, 7.82], [0.37, 6.05, 8.75], [3.93, 4.39, 1.42], [8.59, 2.41, 5.95], [1.47, 10.18, 3.25], [6.92, 0.21, 6.47], [3.88, 2.06, 7.26], [2.46, 6.15, 0.03], [4.94, 1.88, 4.72], [8.79, 8.16, 8.24], [7.7, 5.29, 5.11], [10.3, 3.47, 7.59], [3.55, 1.81, 10.05], [7.88, 2.35, 0.86], [8.56, 1.39, 8.67], [7.95, 7.36, 2.17], [9.52, 3.95, 2.19], [10.15, 6.32, 3.6], [10.14, 6.12, 0.81], [5.24, 6.66, 1.09], [6.05, 3.66, 6.39], [7.48, 5.02, 0.67], [7.2, 3.01, 3.53], [8.88, 10.27, 0.16], [3.21, 7.73, 2.05], [1.74, 9.2, 5.53], [1.33, 0.53, 0.88], [6.58, 0.34, 3.68], [1.26, 0.96, 8.68], [2.43, 4.16, 8.64], [6.08, 0.96, 10.06], [2.77, 2.1, 2.87], [6.82, 6.1, 7.59], [6.9, 8.0, 5.44], [4.92, 4.22, 9.03], [1.64, 4.2, 3.06], [10.2, 4.27, 4.91], [5.95, 8.59, 8.07], [3.28, 4.0, 5.3]], "O": [[2.65, 6.41, 4.18], [9.25, 9.49, 3.8], [0.58, 8.41, 10.1], [5.82, 8.99, 2.12], [7.52, 3.77, 8.71], [0.69, 8.31, 7.6], [4.96, 6.1, 5.54], [9.82, 6.57, 6.29], [4.86, 9.75, 5.69], [4.42, 8.89, 10.28], [9.52, 1.36, 2.92], [1.55, 3.06, 0.48], [7.17, 7.43, 10.11], [5.29, 2.05, 1.8], [0.17, 8.26, 2.09], [9.83, 3.85, 9.88], [3.85, 0.03, 1.54], [9.71, 0.08, 6.75], [4.18, 6.73, 8.67], [2.56, 6.6, 6.63]], "Si": [[4.74, 0.97, 0.5], [6.93, 6.63, 0.97], [10.05, 7.18, 7.74], [6.3, 4.51, 7.9], [6.2, 9.14, 6.53], [8.55, 2.58, 2.42], [2.52, 3.46, 1.77], [3.44, 5.44, 9.28], [6.55, 6.38, 5.87], [9.6, 7.05, 2.15], [8.34, 0.99, 6.94], [3.64, 6.11, 1.37], [3.37, 5.75, 5.42], [8.99, 3.05, 8.64], [10.28, 2.96, 5.94], [1.8, 1.57, 10.2], [3.72, 2.91, 8.72], [7.75, 1.0, 10.3], [2.18, 3.02, 4.25], [7.24, 7.54, 8.53], [9.35, 5.74, 5.04], [9.18, 4.69, 0.71], [5.8, 0.48, 5.18], [0.84, 6.81, 10.27], [0.08, 4.65, 3.29], [4.52, 2.97, 5.94], [4.64, 8.33, 1.3], [0.73, 4.42, 8.62], [2.41, 0.57, 2.22], [5.95, 1.85, 3.29], [4.39, 8.36, 8.75], [7.41, 3.56, 5.2], [2.15, 8.19, 6.83]], "Zr": [[7.28, 8.89, 3.51], [10.09, 9.83, 8.99], [0.18, 10.51, 4.83], [2.5, 0.48, 7.15], [6.02, 3.61, 0.49], [1.78, 8.06, 3.48], [10.16, 10.25, 1.78]]}}, "density": {"method": "The volume that VASP's r²SCAN+rVV10 gave after the learned potential's quench.", "known_error": "It was 4% from the measured density (root mean square) in 45 oxide glasses and dense films.", "g_per_cm3": 3.49}, "thermal_conductivity": {"method": "Calculated by the harmonic theory of Allen and Feldman, in r²SCAN+rVV10 without spin, by our plane-wave PAW DFT code. That relaxed the cell's atoms again at its volume, to 0.003 eV/Å, and found its force constants by perturbation theory, at 500 eV and Γ. They were interpolated to 4×4×4 wavevectors, with the long-ranged forces of the Born charges. A mode's diffusivity sums its couplings to the others by the heat flux, and we gave that sum's delta function a Gaussian's standard deviation of 1.6 meV, which is four spacings of the lower half of the modes. The modes have Bose–Einstein statistics, and the structure is frozen at every temperature. Anharmonicity, the long free paths of sound waves, any electrons' heat and a film's interfaces are left out.", "known_error": "It usually reads low, and it failed its check on films. For about 55 bulk oxide glasses at room temperature, it gave a median 0.8 of the measured value, and 0.65 to 1.1 for eight in ten. About a quarter of those were measured as diffusivities, which we multiplied by our own heat capacities. For 19 oxide and nitride films the median was 0.8 too, but that range was 0.5 to 1.6, and it predicted the changes between one laboratory's films no better than assuming none. In–Zn and In–Ga–Zn oxides read 0.45 to 0.75, and no oxide of Hf or Zr could be checked. Other temperatures are nearly unchecked, and the cold values can be much lower still, as Si₃N₄'s was at 100 K.", "at_300_k_w_per_m_k": 1.14, "along_x_y_and_z_at_300_k_w_per_m_k": [1.19, 1.01, 1.21], "by_temperature_w_per_m_k": {"100 K": 0.459, "150 K": 0.705, "200 K": 0.892, "250 K": 1.03, "300 K": 1.14, "400 K": 1.28, "500 K": 1.37, "600 K": 1.42}}, "dielectric_response": {"method": "Perturbation theory in r²SCAN+rVV10 by our DFT code, on a shifted 2×2×2 mesh, with the ions' part from the harmonic modes at Γ. One soft mode can dominate that part in a cell.", "known_error": "These weren't themselves checked against measurements. In 356 oxide cells both constants were a median 2% above those of a method in VASP, whose static constant erred by about 25% against measured oxides. That one was 1.6 to 1.8 times too high for five of nine films with much La or Zr, and only 0.4 to 0.6 of the four highest measured constants, those of Nb₂O₅, SrTa₂O₆, LaLuO₃ and a bismuth borate.", "electronic_dielectric_constant": 4.21, "static_dielectric_constant": 12.3, "mean_born_charges_e": {"N": -2.54, "O": -2.19, "Si": 3.42, "Zr": 4.68}}, "run_times": ["r²SCAN+rVV10 relaxation, perturbation theory with a field and Allen–Feldman sums in our DFT code (100 atoms): 465 s on 16 vCPUs (AMD EPYC)."]}